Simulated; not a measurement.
{"property": "adsorption energy", "adsorbate": "H2O", "adsorbate_name": "water", "adsorbate_formula": "H2O", "surface": "bare Cu(111)", "series": ["Adsorption of the hydrides of C, N, O and F on bare Cu(111), changing the element", "Adsorption of the hydrides of group 16 on bare Cu(111), changing the element", "Adsorption of water and the alcohols, ROH, on bare Cu(111), changing the group R", "Adsorption of OHx on bare Cu(111), changing the number of H", "Adsorption of oxidants on bare Cu(111), changing the oxidant", "Adsorption of H2O on the close-packed faces of bare metals, changing the metal", "Adsorption of H2O on bare Cu, changing the face", "Adsorption of H2O on the metals, nitrides and oxides that meet in selective deposition, changing the surface"], "definition": "The energy of the slab with one adsorbate, less those of the relaxed clean slab and the free adsorbate, so that a negative one means binding. It has no zero-point, thermal or spin–orbit term.", "method": "Plane-wave PAW DFT, with a dipole correction and Gaussian smearing of 0.2 eV, extrapolated to none. r²SCAN+rVV10 relaxed the slabs at a cutoff of 570 eV with a shifted 2×2 mesh, and their energies are single points with a shifted 4×4 mesh. rev-vdW-DF2, vdW-DF2 and RPBE each relaxed the lowest structure and its references again, with no search of its own (so a looser form may be lower in it) and with the slab scaled to its own lattice, at 510 eV (570 for vdW-DF2). The free adsorbate is in a box, at Γ with 0.01 eV of smearing. The DFT code's cutoffs are the middle of a smooth edge, and its single points have its search for lower electronic states. The slab's runs have no spin.", "slab": "The slab was cut from the bulk crystal, with 4 atomic layers. The lowest 2 are held at the bulk's places. Its cell has 64 Cu, and one adsorbate on one side, which is 1.14 per nm².", "search": "The learned potential PET-MAD with D3 and another learned potential proposed poses from 208 starts and 32 further moves. DFT took a few steps in 7 trials, and went on to relax 3. The search was for the whole molecule, and didn't look for its reactions, whose products may lie much lower. Starts were put in contact, so a barrier may lie between the gas and a structure here.", "known_errors": "Against 16 measured energies of NH₃ and small organic molecules on Cu, Ag, Au and Pt, r²SCAN+rVV10 failed our check. It missed them by 0.22 eV on average (31% of their mean), always binding too strongly, and changes between like cases by 0.22 eV (42%). The other methods' errors in the energies were 11% in rev-vdW-DF2, 34% in vdW-DF2 and 55% in RPBE (4 cases). Against the RPA on its own structures, on Cu, Ru, Mo and TiN, r²SCAN+rVV10 bound molecules more strongly by 0.42 eV on average (44%, in 38 cases), and atoms and radicals by 0.45 eV (12%, in 17). rev-vdW-DF2 did so by 21% and 13%. In 70 random cases, two searches that were at least as thorough as this one differed by over 0.05 eV in five (by up to 1.2 eV, or about 50%), and in a sixth only one of them found a minimum with the molecule whole. So a lower structure is missed in a few per cent or more. In 25 cases, 1.3 to 2 times the area moved the energy by 0.02 eV on average (1%), and 0.19 at most. On ten metallic faces two more held layers moved CO's and O's energies by 0.06 eV on average (2%), and by 0.13 at most.", "adsorption_energy_eV": {"r²SCAN+rVV10": -0.43, "rev-vdW-DF2": -0.31, "vdW-DF2": -0.22, "RPBE": -0.03}, "agreement": "The 4 functionals agree on the sign. They span 0.40 eV, or 93% of r²SCAN+rVV10's value.", "in_r²SCAN+rVV10": {"geometry": {"about": "A bond here is a distance within 0.4 Å of the sum of two covalent radii, or 0.3 Å with H.", "binding": "Its O is bonded to 1 Cu of the surface.", "bonds_to_the_surface": {"adsorbate O (which had bonds to 2 H) to surface Cu": {"ang": [2.21], "bond_index_ICOBI": [0.11]}}, "height_of_its_lowest_O_over_the_outermost_Cu_ang": 2.31, "its_most_changed_bonds_free_and_adsorbed_ang": {"O–H": [[0.96, 0.967], [0.96, 0.967]]}, "angles_free_and_adsorbed_deg": {"at its bonded O": [[104.4], [105.3]]}, "largest_move_in_the_slab_but_for_H_ang": {"Cu": 0.1}, "shortest_distance_to_its_periodic_images_ang": 8.53}, "parts_of_the_energy_eV": {"straining_the_slab": 0.03, "straining_the_adsorbate": 0.0, "joining_the_two_in_those_shapes": -0.46}, "rVV10's_term_within_the_whole_eV": -0.13, "bader_charges_e": {"net_on_the_adsorbate's_atoms": 0.02, "at_its_closest_bonds_before_and_after": {"adsorbate O (which had bonds to 2 H)": [-1.14, -1.16], "surface Cu": [-0.03, 0.14]}}, "dipole_of_the_free_adsorbate_debye": 1.84, "work_function_clean_and_covered_eV": [4.93, 4.36], "d_band_centre_of_the_clean_site_from_the_fermi_level_eV": {"Cu": -2.6}, "vibrations": {"about": "Harmonic and unscaled. The slab is fixed but for atoms bonded to the adsorbate (unless 6.5 or more times as heavy as their partner), so some modes are partly the slab's. The zero-point change is with all of it fixed. The adsorbed list has only modes with over 12% of their kinetic energy on the adsorbate. Modes against the surface are rough, and those under 100 cm⁻¹ aren't listed.", "free_per_cm": [3914, 3808, 1639], "adsorbed_per_cm": [3800, 3696, 1605, 442, 420, 207, 126], "change_of_zero_point_energy_on_adsorption_eV": 0.06}, "structure": {"about": "In Å, from the slab's nearest atom, with z along the outward normal.", "cell_ang": [[10.07, 0.0, 0.0], [-5.035, 8.721, 0.0], [0.0, 0.0, 23.0]], "adsorbate": ["O -0.06 0.04 2.21", "H -0.93 -0.33 2.44", "H -0.11 0.98 2.44"], "nearest_atoms_of_the_slab": ["Cu 0.00 0.00 0.00", "Cu -2.54 0.00 -0.12", "Cu -1.27 2.20 -0.12", "Cu 1.26 2.20 -0.12", "Cu -1.27 -2.19 -0.12", "Cu 2.53 0.00 -0.11", "Cu 1.27 -2.19 -0.11", "Cu 0.00 4.36 -0.09", "Cu -3.78 -2.18 -0.09", "Cu -1.24 0.72 -2.11"]}}, "as_the_other_functionals_relaxed_it": {"rev-vdW-DF2": {"lattice_longer_by_percent": 1.3, "bond_from_its_O_to_Cu_ang": 2.28}, "vdW-DF2": {"lattice_longer_by_percent": 5.4, "binding": "Its O is near enough to the surface's Cu for a long or partial bond.", "distance_from_its_O_to_Cu_ang": 2.48}, "RPBE": {"lattice_longer_by_percent": 3.2, "binding": "No atom of it is within bonding distance of the surface, and it has no ordinary hydrogen bond.", "distance_from_its_O_to_Cu_ang": 2.74}}, "orbital_levels_from_the_vacuum_eV": {"about": "An empty level within 1.2 eV of the vacuum is left out.", "r²SCAN+rVV10": {"free_adsorbate": {"highest_filled": -7.59}}}, "runs_below": "They are those on the slab with its adsorbate, and any that ran out of memory. The references' had like inputs, and are left out with their warnings. The first steps were stopped after six on purpose, which the DFT code can call a failure.", "run_times": ["relaxations with a learned potential, and not DFT, 2 runs (67 atoms): 1 to 11 s each on one shared H100.", "anneals by molecular dynamics, and relaxations with a learned potential, and not DFT (67 atoms): 35 s on one shared H100.", "search for poses with the learned potential PET-MAD-S 1.6.0 and D3 (67 atoms): 432 s on 16 vCPUs (AMD EPYC).", "r²SCAN+rVV10 first steps from several poses in the DFT code, 2 runs (67 atoms): 323 to 402 s each on 8 vCPUs (AMD EPYC).", "r²SCAN+rVV10 relaxation, 3 runs (67 atoms): 40 to 319 s each on 8 vCPUs (AMD EPYC).", "r²SCAN+rVV10 forces at displaced structures, for vibrations, in the DFT code (67 atoms): 728 s on 8 vCPUs (AMD EPYC).", "r²SCAN+rVV10 single point, 2 runs (67 atoms): 265 to 524 s each on 8 vCPUs (AMD EPYC).", "rev-vdW-DF2 relaxation (67 atoms): 143 s on 8 vCPUs (AMD EPYC).", "rev-vdW-DF2 single point (67 atoms): 100 s on 8 vCPUs (AMD EPYC).", "vdW-DF2 relaxation (67 atoms): 172 s on 8 vCPUs (AMD EPYC).", "vdW-DF2 single point (67 atoms): 50 s on 16 vCPUs (AMD EPYC).", "RPBE relaxation (67 atoms): 162 s on 8 vCPUs (AMD EPYC).", "RPBE single point (67 atoms): 33 s on 16 vCPUs (AMD EPYC)."]}